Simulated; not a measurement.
{"property": "cleavage", "host": "TiC", "host_structure": "rock-salt", "plane": "(2 1 1)", "series": ["The cleavage of rock-salt TiC", "The cleavage of rock-salt crystals on (2 1 1)"], "definition": "The work of separation is the energy to part the crystal at a cut, per unit area, and so is the sum of the two new faces' energies. The rigid one moves the two sides apart with no atom relaxed, and the traction is its slope with the opening. The cut is the one with the lowest relaxed work that was found in the plane's own cell, and the lowest work also counts any wider cell that was searched. Griffith's toughness is the stress intensity at which a sharp mode-I crack on this plane releases the lowest work, by anisotropic elasticity in plane strain. It is given as a range over the directions of the crack's front. It leaves out lattice trapping and plastic flow, so a ductile metal's real toughness is far higher. The z axis is the plane's normal, so a slab's upper face is (2 1 1).", "method": "r²SCAN in VASP 6.6.1 (a patched build), on 36 atoms that are 15.9 Å thick, in a cell of 3.06 × 7.50 Å, with about 12.5 Å of vacuum once they're apart. The learned potential PET-MAD ranked 2 cuts of the plane's own cell, and searched the lowest for other forms, in 92 relaxations from shakes and bursts of heat. No wider cell was searched. r²SCAN then relaxed the starts that are listed, and every value and structure here is DFT's. No atom was added or removed, and a reconstruction of a longer period would be missed. Proposed forms in which a layer peels off were left out, since in a metastable crystal they begin another phase. So were clean faces on which the search's heat or hard shakes had put an atom on another element's site, or sunk one metal below another, which takes diffusion. The slab's middle, with 10 of its atoms, was held as in the crystal. The rest was relaxed on 32 k-points, and the energy is on 96 k-points, with Methfessel–Paxton smearing of 0.2 eV and, where its faces differ, a dipole correction. A relaxation had that only if the slab has a gap and its two vacuum levels differ by over 1 eV. The closed cell has the same points in the plane, and its cut was opened by lengthening its third vector, with fewer points along that as it opens, which can move the curve's tail by up to 3% of the work. All values are from plane waves to 600 eV and the PAW datasets Ti_sv_GW and C_GW_new. Stresses were corrected for the basis's Pulay stress. Moments, parallel on each face, were tried on any d elements among the atoms that lose bonds, and then also on any C or N that loses about three or more. A magnetic state is given if it's over 4 meV lower, so where moments are just setting in, a traction can be too high by a few per cent of the peak. PBEsol, RPBE and r²SCAN+rVV10 repeated the key energies, and the traction at r²SCAN's peak, as single points on its structures, strained to their own lattices, but for r²SCAN+rVV10, which is on r²SCAN's. The other functionals had the starting moments of r²SCAN's magnetic states, and tried no others. Bader's charges are from critic2. Neighbours are listed out to 2.64 Å, or to 1.22 times the nearest one's distance if that is more, and gaps are those on the k-mesh. There is no spin–orbit coupling, zero-point motion or temperature.", "known_errors": "The main method missed its check against published measurements, most of them taken from abstracts or at second hand: Griffith's toughness was off by 64% (1.3 MPa√m) at the median of 12 measured planes of metallic crystals, and too low in 9, as plastic flow adds to the real one, and the order was right in 60% of the pairs whose measurements differ by over 30%. The plane of lowest toughness was one that is seen to cleave most readily in 36 of 47 crystals. In a sample of planes, a finer k-mesh or a thicker slab moved the work by under 1%, but by 3% where a face reconstructs deeply. Single points in a second code, our DFT code, on the same structures gave most works within 2%, and all within about 4%. With dispersion a slab still attracts its images: twice the vacuum raised such functionals' works by up to 0.013 J/m², which is 3% of a layered crystal's. A harder search of the wider cells was then added wherever a wider form competes, except in metallic elements, but such a plane may have a still lower one. The traction is that of the cut of the lowest rigid work, and on the learned potential another cut's peak is over 10% lower in 4% of planes.", "doubts": ["Some of these results are doubtful; see the notes after them."], "rigid_work_of_separation_J_per_m2": {"r2SCAN": 10.28, "PBEsol": 10.5, "RPBE": 9.06, "r2SCAN+rVV10": 10.87}, "relaxed_work_of_separation_J_per_m2": {"r2SCAN": 6.46, "PBEsol": 6.81, "RPBE": 5.44, "r2SCAN+rVV10": 7.07}, "agreement_on_the_lowest_work": "The methods span 1.63 J/m², or 25% of their mean size.", "peak_traction_GPa": {"r2SCAN": 64.0, "PBEsol": 64.0, "RPBE": 56.5, "r2SCAN+rVV10": 65.4}, "agreement_on_the_traction": "The methods span 8.9 GPa, or 14% of their mean size.", "opening_at_the_peak_r2SCAN_ang": 0.67, "Griffith_toughness_r2SCAN_MPa_sqrt_m": [1.77, 1.77], "stiffness_along_the_normal_r2SCAN_GPa": 519, "cut": {"bonds_broken_in_the_cell": "8 Ti–C of 2.16 Å", "outermost_atoms": "1 C on the upper face and 1 Ti on the lower", "shape": "it shares one atomic plane's atoms between the sides", "bonds_broken_per_nm2": 34.9, "rigid_work_per_broken_bond_r2SCAN_eV": 1.84}, "perfect_crystal_r2SCAN": {"space_group": "Fm-3m (225)", "conventional_cell_to_which_the_indices_refer": {"a_ang": 4.327}, "atoms": [{"element": "Ti", "neighbours_ang": "6 C at 2.164", "bader_charge_e": 1.77}, {"element": "C", "neighbours_ang": "6 Ti at 2.164", "bader_charge_e": -1.77}]}, "rigid_opening_r2SCAN": {"columns": ["opening_ang", "energy_J_per_m2", "traction_GPa", "largest_moment_muB"], "rows": ["0 | 0.0 | -0.04 | –", "0.15 | 0.247 | 30.5 | –", "0.3 | 0.861 | 49.5 | –", "0.45 | 1.69 | 59.6 | –", "0.6 | 2.622 | 63.6 | –", "0.67 | 3.07 | 64.0 | –", "0.8 | 3.898 | 62.7 | –", "1.05 | 5.392 | 55.9 | –", "1.4 | 7.114 | 41.7 | 0.27", "1.9 | 8.715 | 21.9 | 0.5", "2.6 | 9.662 | 6.76 | 0.74", "3.6 | 10.032 | 1.78 | 0.76", "apart | 10.277 | – | 0.76"]}, "starts_on_the_coarser_mesh_r2SCAN": [{"start": "the rigid cut", "cut": {"bonds_broken_in_the_cell": "8 Ti–C of 2.16 Å", "outermost_atoms": "1 Ti + 1 C on both faces", "gap_between_its_atomic_planes_ang": 0.88}, "work_J_per_m2": 8.84}, {"start": "the rigid cut", "work_J_per_m2": 9.71}, {"start": "the potential's lowest", "cut": {"bonds_broken_in_the_cell": "8 Ti–C of 2.16 Å", "outermost_atoms": "1 Ti + 1 C on both faces", "gap_between_its_atomic_planes_ang": 0.88}, "work_J_per_m2": 7.07}, {"start": "the potential's lowest", "work_J_per_m2": 6.63}, {"start": "a trial of moments", "work_J_per_m2": 6.46, "ended": "as the one given"}, {"start": "a trial of moments that has some on C or N", "work_J_per_m2": 6.46}, {"start": "a shake of the best", "work_J_per_m2": 6.46}], "relaxed_slab_r2SCAN": {"work_function_eV": {"upper_face": 4.68, "lower_face": 3.32}, "moment_muB_per_cell": 2.49, "outermost_atoms_of_the_upper_face": [{"element": "C", "depth_ang": 0.0, "moved_outwards_ang": -0.32, "moved_sideways_ang": 1.82, "neighbours_ang": "1 C at 1.286, 1 Ti at 2.253, 2 Ti at 2.267, 1 C at 2.632", "bader_charge_e": -0.77, "moment_muB": 0.0}, {"element": "C", "depth_ang": 0.44, "moved_outwards_ang": 0.12, "moved_sideways_ang": 0.3, "neighbours_ang": "1 C at 1.286, 2 Ti at 2.185, 1 Ti at 2.379", "bader_charge_e": -0.7, "moment_muB": 0.0}, {"element": "Ti", "depth_ang": 0.73, "moved_outwards_ang": -0.16, "moved_sideways_ang": 0.11, "neighbours_ang": "3 C at 2.031, 1 C at 2.253", "bader_charge_e": 1.65, "moment_muB": 0.0}, {"element": "C", "depth_ang": 1.31, "moved_outwards_ang": 0.14, "moved_sideways_ang": 0.15, "neighbours_ang": "2 Ti at 2.035, 3 Ti at 2.239", "bader_charge_e": -1.74, "moment_muB": 0.0}, {"element": "Ti", "depth_ang": 1.66, "moved_outwards_ang": -0.21, "moved_sideways_ang": 0.03, "neighbours_ang": "1 C at 1.985, 2 C at 2.120, 2 C at 2.185, 2 C at 2.267", "bader_charge_e": 1.72, "moment_muB": 0.0}], "outermost_atoms_of_the_lower_face": [{"element": "Ti", "depth_ang": 0.0, "moved_outwards_ang": -0.17, "moved_sideways_ang": 0.11, "neighbours_ang": "2 C at 2.025, 1 C at 2.059", "bader_charge_e": 1.31, "moment_muB": 0.47}, {"element": "C", "depth_ang": 0.66, "moved_outwards_ang": 0.06, "moved_sideways_ang": 0.01, "neighbours_ang": "2 Ti at 2.025, 2 Ti at 2.192, 1 Ti at 2.277", "bader_charge_e": -1.84, "moment_muB": -0.05}, {"element": "Ti", "depth_ang": 0.86, "moved_outwards_ang": -0.14, "moved_sideways_ang": 0.05, "neighbours_ang": "1 C at 2.016, 2 C at 2.053", "bader_charge_e": 1.25, "moment_muB": 0.54}, {"element": "C", "depth_ang": 1.54, "moved_outwards_ang": 0.06, "moved_sideways_ang": 0.01, "neighbours_ang": "3 Ti at 2.055, 2 Ti at 2.230, 1 Ti at 2.246", "bader_charge_e": -2.0, "moment_muB": -0.05}, {"element": "Ti", "depth_ang": 1.69, "moved_outwards_ang": -0.09, "moved_sideways_ang": 0.06, "neighbours_ang": "1 C at 2.042, 2 C at 2.139, 2 C at 2.192", "bader_charge_e": 1.67, "moment_muB": 0.18}], "structure": {"cell_ang": [[3.06, 0.0, 0.0], [0.0, 7.495, 0.0], [0.0, 0.0, 28.4]], "atoms_ang": ["Ti 3.060 -4.891 6.417", "C -1.530 3.755 7.079", "Ti 4.590 -7.443 7.274", "C 0.000 1.238 7.957", "Ti 6.120 -10.051 8.108", "C 1.530 -1.241 8.820", "Ti 7.650 -12.492 8.978", "C 3.060 -3.739 9.772", "Ti 9.180 -14.997 9.827", "C 4.590 -6.247 10.657", "Ti 10.710 -17.497 10.711", "C 6.120 -8.744 11.534", "Ti 12.240 -19.997 11.581", "C 7.650 -11.243 12.433", "Ti 13.770 -22.486 12.433", "C 9.180 -13.741 13.317", "Ti 15.300 -24.984 13.317", "C 10.710 -16.240 14.200", "Ti 16.830 -27.483 14.200", "C 12.240 -18.738 15.083", "Ti 18.360 -29.981 15.083", "C 13.770 -21.237 15.967", "Ti 19.889 -32.479 15.967", "C 15.300 -23.733 16.845", "Ti 21.419 -34.963 16.852", "C 16.830 -26.263 17.771", "Ti 22.949 -37.467 17.663", "C 18.360 -28.692 18.690", "Ti 24.479 -39.994 18.555", "C 19.889 -31.258 19.409", "Ti 26.009 -42.433 19.618", "C 21.419 -33.575 20.519", "Ti 27.539 -44.997 20.177", "C 22.949 -36.523 21.391", "Ti 29.069 -47.358 21.103", "C 22.949 -37.731 21.834"]}}, "notes_on_the_results": {"doubts": ["The clean slab's relaxation reaches its held middle, whose bonds changed by up to 2.9% and whose forces reach 0.5 eV/Å. So a thicker slab may give a lower work.", "r²SCAN gave the host's atoms at the faces moments of up to 0.76 μB, though the crystal isn't a magnet. It tends to overstate metals' magnetism.", "Even in the plane's own cell, the clean faces are a reconstruction that the search found, and which may need heat to form. Relaxed as they were cut, their work without spin is 2.21 J/m², or 34%, higher."]}, "run_times": ["r²SCAN relaxation of the crystal, in VASP (2 atoms): 148 s on 16 vCPUs (AMD EPYC).", "a search of cuts and their faces on the learned potential PET-MAD (36 atoms): 335 s on 16 vCPUs (AMD EPYC).", "r²SCAN relaxation of a slab, in VASP, 6 runs (36 atoms): 2,103 to 6,774 s each on 32 vCPUs (AMD EPYC, Intel Xeon).", "r²SCAN relaxation of a slab, from a shake, in VASP (36 atoms): 4,005 s on 32 vCPUs (AMD EPYC).", "r²SCAN single point of a slab, in VASP, 5 runs (36 atoms): 897 to 8,222 s each on 32 vCPUs (AMD EPYC, Intel Xeon).", "r²SCAN single point of the closed cell, in VASP (36 atoms): 1,215 s on 32 vCPUs (Intel Xeon).", "r²SCAN single point of a partly opened cut, in VASP, 11 runs (36 atoms): 1,337 to 7,859 s each on 32 vCPUs (AMD EPYC, Intel Xeon).", "PBEsol relaxation of the crystal, in VASP (2 atoms): 21 s on 16 vCPUs (AMD EPYC).", "PBEsol single point of the closed cell, in VASP (36 atoms): 778 s on 32 vCPUs (AMD EPYC).", "PBEsol single point of a slab, in VASP, 3 runs (36 atoms): 2,795 to 4,144 s each on 32 vCPUs (AMD EPYC).", "PBEsol single point of a partly opened cut, in VASP (36 atoms): 895 s on 32 vCPUs (Intel Xeon).", "RPBE relaxation of the crystal, in VASP (2 atoms): 31 s on 16 vCPUs (AMD EPYC).", "RPBE single point of the closed cell, in VASP (36 atoms): 981 s on 32 vCPUs (AMD EPYC).", "RPBE single point of a slab, in VASP, 2 runs (36 atoms): 2,237 to 4,379 s each on 32 vCPUs (AMD EPYC, Intel Xeon).", "RPBE single point of a partly opened cut, in VASP (36 atoms): 915 s on 32 vCPUs (AMD EPYC).", "r²SCAN+rVV10 single point of the closed cell, in VASP (36 atoms): 1,573 s on 32 vCPUs (AMD EPYC).", "r²SCAN+rVV10 single point of a slab, in VASP, 2 runs (36 atoms): 5,100 to 6,682 s each on 32 vCPUs (AMD EPYC).", "r²SCAN+rVV10 single point of a partly opened cut, in VASP (36 atoms): 963 s on 32 vCPUs (Intel Xeon).", "r²SCAN phonons and stiffness of the unstrained crystal, in VASP (32 atoms): 1,175 s on 32 vCPUs (Intel Xeon)."]}